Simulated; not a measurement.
{"material": "amorphous SiO₂/largely crystalline HfO₂ with an oxide layer of 75% Be and 25% Ta", "family": "dipole layers between amorphous silica and largely crystalline hafnia", "design": {"dopant": "Be", "codopant": "Ta", "share": 25}, "added_cations_1e14_per_cm2": {"Be": 5.44, "Ta": 1.81}, "method": "Learned potentials made this structure. NEP89 quenched the two films, and PET-MAD relaxed them, and then, with every mass set to 25 u, melted the middle of the stack at 5000 K, held it at 3200 K for 4.5 ps, cooled it to 1400 K in 9 ps and then to 100 K, and relaxed it. r²SCAN at 500 eV (PAW, Γ point, dipole correction) then relaxed it for up to 12 steps, towards 0.12 eV/Å. Atoms tagged 0 stayed where the potentials put them, and those tagged 2 moved as one body. The undoped stacks' and crystalline oxides' values were calculated beforehand in the DFT code, with the same PAW files. A threshold shift is the vacuum step of a blank, which is the same stack with a layer of HfO₂, less this stack's.", "check_against_measurements": "This method missed its check: for six elements, differences between mean shifts were 0.32 V off, where 0.25 was allowed and predicting no change gives 0.44. That supports a large change's direction, and not its size. The other quantities are unchecked. No measured shift was compared for Be.", "limits": "There is no silicon channel, gate metal or fixed charge, and the layer was put at the interface by hand. The potentials have no explicit long-range electrostatics. PET-MAD's energies favour large dipoles more than r²SCAN's do, so it probably exaggerates differences between layers. The slab's free faces can set its gap. The melt's height is fixed by an assumed volume for each oxide, which the added thickness mostly repeats.", "note": "This is one small glass. Its step scatters from glass to glass by 0.6 to 1.2 V, depending on the layer, so only the mean of many is a prediction. A state's shares are as the DFT code divides it among the atoms, and another division would give other shares.", "zero_of_the_shifts": "The blank only adds HfO₂ to HfO₂, which should shift nothing, yet its vacuum step lies 0.26 ± 0.05 V from that of the stack with no layer, for an unknown cause. So the zero of these shifts is unsure by about that much, and those from the blank were mostly more negative than the measured ones.", "threshold_shift_of_all_cells_V": {"mean": 0.172, "standard_error": 0.075, "cells": 128, "mean_from_the_stack_with_no_layer": 0.437}, "r2SCAN": {"vacuum_step_hafnia_less_silica_eV": -1.588, "slab_gap_eV": 4.211, "highest_filled_state_shares": {"O": 0.94, "Si": 0.04, "Hf": 0.01, "Be": 0.02, "Ta": 0.0}, "lowest_empty_state_shares": {"O": 0.39, "Si": 0.0, "Hf": 0.61, "Be": 0.0, "Ta": 0.0}, "threshold_shift_V": -0.072, "largest_force_left_eV_per_angstrom": 0.047, "dopants": {"Be": {"effective_coordination_number": 2.87, "oxygen_bond_angstrom": 1.543, "share_of_its_oxygens_on_Si": 0.56, "share_of_its_oxygens_on_Hf": 0.5}, "Ta": {"effective_coordination_number": 4.33, "oxygen_bond_angstrom": 1.885, "share_of_its_oxygens_on_Si": 0.22, "share_of_its_oxygens_on_Hf": 0.67}}, "Si_O_Si_bridges": 41, "oxygens_on_one_Si": 15, "O_O_bonds": 0}, "structure_from_the_learned_potentials": {"cell_angstrom": [10.5, 10.5, 28.0], "elements": "O O O O O O Si O O O O Si O Si O O O O O O Si Si O O O Si O O Si Si O O Si O O O Si Si O O O Si O Si O Si O O O O O Si Si Si O O Si Si O Si O Si O Si O O O Si O O O Si O Hf Hf O O Hf O Hf Hf O O Hf O O Hf O O O O O Hf Hf Hf O O O O O O Hf O Hf O O O Hf O Hf O Hf Hf Hf O O Hf O O O O O O Hf O O O O O O O O Hf O O O Hf Hf O O Hf Hf O O Be Ta O Ta O O O O Be Be O Be O O O Be O O Be", "tags": "0111001010010010101010111001010000101100101101000110011100100100110111011222112211222222211111112221222212221112211111212111122211211221212221111111111111111111111", "positions_angstrom": [[5.513, 0.102, 5.461], [9.388, 0.668, 9.666], [7.842, 5.61, 14.221], [6.519, 7.212, 10.163], [1.048, 9.253, 6.224], [4.401, 6.578, 8.349], [4.377, 3.676, 9.62], [0.268, 1.223, 5.42], [5.219, 2.686, 10.612], [9.171, 1.807, 7.406], [7.974, 6.078, 5.291], [5.634, 1.461, 14.482], [6.774, 4.021, 6.27], [9.333, 6.546, 8.033], [7.105, 4.02, 11.946], [2.059, 8.61, 8.538], [8.316, 9.13, 10.944], [5.366, 3.629, 8.351], [9.159, 6.842, 9.643], [2.837, 3.448, 8.911], [5.204, 7.661, 9.294], [8.251, 4.642, 6.07], [4.04, 5.019, 10.537], [7.98, 8.427, 14.08], [9.261, 7.277, 19.013], [6.03, 10.327, 8.475], [4.247, 4.987, 6.307], [6.576, 0.16, 9.903], [10.263, 1.562, 8.558], [2.461, 8.383, 10.091], [8.074, 7.434, 7.478], [4.642, 2.486, 6.052], [9.298, 1.867, 5.786], [9.106, 3.44, 5.348], [7.669, 1.473, 11.559], [2.879, 0.58, 5.96], [6.422, 2.582, 11.743], [2.604, 5.518, 11.155], [4.71, 0.629, 7.934], [7.489, 8.835, 5.365], [4.334, 0.754, 14.972], [4.408, 0.924, 6.344], [2.005, 6.882, 10.537], [2.014, 0.357, 11.895], [7.22, 0.104, 7.421], [9.347, 3.606, 17.677], [5.75, 8.758, 8.238], [9.016, 5.047, 7.459], [2.831, 7.26, 6.404], [2.05, 1.682, 10.891], [1.741, 9.556, 10.92], [1.318, 0.357, 6.34], [1.547, 7.996, 7.13], [1.692, 3.018, 10.042], [2.758, 5.752, 12.751], [1.543, 4.309, 11.014], [7.268, 7.373, 6.045], [4.265, 6.544, 6.727], [5.578, 2.166, 13.051], [5.257, 3.793, 6.739], [1.049, 0.831, 7.877], [8.053, 7.53, 10.652], [5.643, 7.14, 6.085], [7.098, 10.354, 5.809], [6.943, 0.411, 14.505], [4.095, 8.357, 10.257], [0.276, 7.023, 7.413], [8.077, 0.247, 10.545], [8.219, 6.662, 12.097], [0.277, 2.887, 9.286], [8.124, 0.929, 5.148], [8.613, 7.035, 13.738], [2.121, 2.056, 18.818], [0.458, 1.917, 22.422], [0.459, 7.172, 22.42], [5.711, 3.07, 22.843], [10.347, 7.161, 16.787], [5.65, 3.514, 17.491], [9.212, 8.321, 22.845], [9.21, 9.757, 21.316], [0.645, 0.668, 18.748], [7.618, 2.659, 17.704], [2.204, 8.319, 22.846], [7.458, 7.173, 22.425], [7.458, 0.668, 20.835], [3.958, 0.667, 20.833], [2.209, 4.506, 21.323], [5.709, 8.321, 22.852], [9.209, 5.879, 22.793], [5.717, 4.795, 19.164], [6.912, 5.198, 16.898], [1.995, 7.05, 15.397], [5.748, 8.864, 17.498], [2.44, 8.734, 16.853], [7.354, 1.004, 18.852], [8.893, 3.8, 16.089], [7.462, 3.394, 21.029], [3.959, 5.919, 20.838], [0.462, 5.91, 20.84], [5.773, 10.084, 19.19], [0.46, 3.384, 21.031], [3.958, 7.17, 22.424], [5.706, 0.63, 22.79], [2.208, 9.754, 21.315], [4.232, 7.456, 16.885], [0.459, 8.634, 21.022], [2.212, 5.877, 22.795], [5.71, 4.51, 21.319], [4.79, 6.053, 14.703], [3.895, 0.931, 18.731], [9.574, 1.895, 14.497], [5.708, 9.758, 21.321], [9.212, 4.508, 21.322], [7.371, 6.237, 18.657], [2.13, 7.262, 18.376], [8.968, 4.66, 18.95], [2.289, 3.425, 17.244], [2.069, 9.834, 15.121], [2.207, 3.066, 22.851], [9.812, 2.098, 18.169], [3.959, 3.392, 21.034], [7.352, 10.446, 17.153], [0.388, 4.386, 17.482], [3.907, 6.154, 18.665], [5.647, 7.353, 18.941], [9.208, 0.627, 22.789], [3.96, 8.641, 21.036], [0.458, 0.66, 20.837], [5.628, 2.083, 19.029], [0.702, 9.563, 17.509], [7.458, 5.92, 20.841], [0.836, 0.592, 13.014], [9.239, 8.796, 17.489], [9.209, 3.069, 22.848], [5.707, 5.879, 22.793], [3.937, 4.802, 17.194], [7.459, 1.924, 22.418], [0.447, 6.117, 18.621], [7.458, 8.641, 21.034], [2.207, 0.625, 22.787], [3.958, 1.92, 22.419], [8.153, 1.543, 15.8], [2.33, 10.064, 19.287], [7.504, 7.795, 17.27], [5.062, 7.302, 15.524], [0.479, 0.701, 14.926], [10.153, 6.9, 14.082], [2.999, 5.665, 14.583], [3.96, 9.959, 17.32], [9.522, 10.288, 15.832], [5.747, 8.644, 15.384], [2.251, 4.822, 19.158], [7.845, 4.881, 15.679], [0.395, 6.985, 15.37], [2.368, 4.082, 15.224], [6.885, 9.31, 14.603], [4.006, 2.312, 17.19], [3.328, 0.049, 12.724], [6.281, 2.559, 15.554], [7.564, 5.175, 12.697], [1.269, 1.754, 16.254], [9.176, 10.125, 19.132], [3.291, 10.474, 14.238]]}, "structure_after_r2SCAN": {"cell_angstrom": [10.5, 10.5, 28.0], "elements": "O O O O O O Si O O O O Si O Si O O O O O O Si Si O O O Si O O Si Si O O Si O O O Si Si O O O Si O Si O Si O O O O O Si Si Si O O Si Si O Si O Si O Si O O O Si O O O Si O Hf Hf O O Hf O Hf Hf O O Hf O O Hf O O O O O Hf Hf Hf O O O O O O Hf O Hf O O O Hf O Hf O Hf Hf Hf O O Hf O O O O O O Hf O O O O O O O O Hf O O O Hf Hf O O Hf Hf O O Be Ta O Ta O O O O Be Be O Be O O O Be O O Be", "tags": "0111001010010010101010111001010000101100101101000110011100100100110111011222112211222222211111112221222212221112211111212111122211211221212221111111111111111111111", "positions_angstrom": [[5.513, 0.102, 5.461], [9.4, 0.658, 9.646], [7.994, 5.697, 14.158], [6.543, 7.213, 10.152], [1.048, 9.253, 6.224], [4.401, 6.578, 8.349], [4.382, 3.677, 9.614], [0.268, 1.223, 5.42], [5.261, 2.726, 10.612], [9.171, 1.807, 7.406], [7.974, 6.078, 5.291], [5.836, 1.594, 14.448], [6.774, 4.021, 6.27], [9.333, 6.546, 8.033], [7.213, 4.126, 11.847], [2.059, 8.61, 8.538], [8.326, 9.16, 10.914], [5.366, 3.629, 8.351], [9.179, 6.856, 9.632], [2.837, 3.448, 8.911], [5.216, 7.652, 9.291], [8.251, 4.642, 6.07], [4.061, 5.03, 10.508], [8.157, 8.53, 14.006], [9.498, 7.445, 18.948], [6.03, 10.327, 8.475], [4.247, 4.987, 6.307], [6.573, 0.17, 9.903], [10.263, 1.562, 8.558], [2.473, 8.339, 10.076], [8.074, 7.434, 7.478], [4.642, 2.486, 6.052], [9.298, 1.867, 5.786], [9.106, 3.44, 5.348], [7.712, 1.539, 11.498], [2.879, 0.58, 5.96], [6.51, 2.689, 11.689], [2.621, 5.509, 11.121], [4.71, 0.629, 7.934], [7.489, 8.835, 5.365], [4.535, 0.865, 14.897], [4.408, 0.924, 6.344], [1.984, 6.826, 10.441], [2.121, 0.344, 11.838], [7.22, 0.104, 7.421], [9.566, 3.77, 17.588], [5.75, 8.758, 8.238], [9.016, 5.047, 7.459], [2.831, 7.26, 6.404], [2.102, 1.628, 10.8], [1.797, 9.491, 10.965], [1.318, 0.357, 6.34], [1.547, 7.996, 7.13], [1.708, 2.997, 10.037], [2.834, 5.874, 12.682], [1.601, 4.258, 11.057], [7.268, 7.373, 6.045], [4.265, 6.544, 6.727], [5.725, 2.346, 13.051], [5.257, 3.793, 6.739], [1.049, 0.831, 7.877], [8.075, 7.568, 10.616], [5.643, 7.14, 6.085], [7.098, 10.354, 5.809], [7.16, 0.565, 14.434], [4.102, 8.315, 10.268], [0.276, 7.023, 7.413], [8.082, 0.275, 10.52], [8.298, 6.732, 12.057], [0.281, 2.884, 9.298], [8.124, 0.929, 5.148], [8.761, 7.122, 13.668], [2.322, 2.223, 18.705], [0.684, 2.116, 22.353], [0.685, 7.371, 22.351], [5.937, 3.269, 22.774], [10.553, 7.329, 16.697], [5.868, 3.684, 17.436], [9.438, 8.52, 22.776], [9.436, 9.956, 21.247], [0.856, 0.833, 18.691], [7.85, 2.859, 17.682], [2.43, 8.518, 22.777], [7.684, 7.372, 22.356], [7.684, 0.867, 20.766], [4.184, 0.866, 20.764], [2.435, 4.705, 21.254], [5.935, 8.52, 22.784], [9.435, 6.078, 22.725], [5.94, 4.98, 19.095], [7.142, 5.374, 16.834], [2.172, 7.184, 15.318], [5.954, 9.041, 17.428], [2.646, 8.884, 16.769], [7.566, 1.179, 18.785], [9.096, 3.947, 16.004], [7.688, 3.593, 20.96], [4.185, 6.118, 20.769], [0.688, 6.109, 20.772], [5.996, 10.267, 19.121], [0.686, 3.584, 20.962], [4.184, 7.369, 22.356], [5.932, 0.829, 22.721], [2.434, 9.954, 21.246], [4.439, 7.621, 16.801], [0.685, 8.833, 20.953], [2.437, 6.076, 22.726], [5.936, 4.709, 21.25], [4.967, 6.285, 14.561], [4.105, 1.108, 18.657], [9.794, 2.038, 14.428], [5.934, 9.957, 21.252], [9.438, 4.707, 21.253], [7.586, 6.418, 18.588], [2.339, 7.428, 18.3], [9.21, 4.829, 18.868], [2.512, 3.574, 17.124], [2.286, 9.961, 15.045], [2.433, 3.266, 22.782], [10.053, 2.242, 18.001], [4.185, 3.592, 20.965], [7.552, 10.639, 17.083], [0.607, 4.544, 17.387], [4.119, 6.322, 18.586], [5.853, 7.532, 18.864], [9.434, 0.826, 22.72], [4.186, 8.84, 20.967], [0.684, 0.86, 20.768], [5.841, 2.262, 18.96], [0.928, 9.737, 17.445], [7.684, 6.119, 20.772], [0.952, 0.601, 12.954], [9.466, 8.957, 17.429], [9.435, 3.268, 22.779], [5.933, 6.078, 22.724], [4.163, 4.972, 17.113], [7.685, 2.123, 22.349], [0.667, 6.272, 18.537], [7.684, 8.84, 20.965], [2.433, 0.824, 22.718], [4.184, 2.119, 22.35], [8.38, 1.702, 15.74], [2.544, 10.252, 19.228], [7.723, 7.985, 17.228], [5.26, 7.486, 15.438], [0.68, 0.827, 14.852], [10.308, 6.988, 14.0], [3.193, 5.823, 14.491], [4.154, 10.116, 17.268], [9.722, 10.436, 15.775], [5.964, 8.821, 15.325], [2.469, 5.005, 19.087], [8.04, 5.016, 15.611], [0.578, 7.127, 15.273], [2.632, 4.216, 15.13], [7.098, 9.462, 14.525], [4.233, 2.476, 17.116], [3.473, 0.136, 12.639], [6.488, 2.69, 15.524], [7.685, 5.262, 12.631], [1.529, 1.922, 16.104], [9.39, 10.308, 19.065], [3.494, 10.591, 14.151]]}, "run_times": ["melt and quench of 2 cells with the learned potential PET-MAD, 64 runs (163 atoms): 3,108 to 7,064 s each on 4 vCPUs (AMD EPYC).", "r²SCAN relaxation, 128 runs (163 atoms): 104 to 1,560 s each on 16 vCPUs (AMD EPYC, Intel Xeon).", "HSE06 single point, 4 runs (163 atoms): 369 to 661 s each on 16 vCPUs (AMD EPYC, Intel Xeon)."]}